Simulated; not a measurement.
{"formula": "Na2Be4(B2O5)(BO3)2", "space_group": "P1", "property": "the band gap in LAK, TASK, mTASK or HLE17, semilocal stand-ins for a hybrid", "method": {"name": "a meta-GGA made for gaps, starting from the crystal as relaxed in r²SCAN", "program": "VASP 6.6.1", "settings": {"functional": "TASK"}, "run_in": "TASK", "in_general": "Each meta-GGA is self-consistent on the ground state's structure and magnetic order, without spin–orbit coupling. Against measured gaps, our mean signed errors for s–p semiconductors and for insulators over 4.5 eV were: TASK +0.1 and −0.5 eV, mTASK +0.4 and +0.5, LAK −0.2 and −2.4, HLE17 −0.3 and −1.7, and r²SCAN −0.6 and −2.5. All were low for oxides with empty d shells, and TASK averaged −0.7 in oxides and fluorides. VASP gives the levels, and our own scripts find the band edges. Any check in GPAW calls Libxc through a wrapper of our own for LAK and HLE17, and makes some of its PAW files afresh."}, "structure": {"cell": {"a": 8.833, "b": 12.73, "c": 15.227, "alpha": 90, "beta": 89.98, "gamma": 69.61}, "sites": [["Na", "1a", 0, 0, 0], ["Na", "1a", 0.0038, 0.5012, 0.6624], ["Na", "1a", 0.0246, 0.4315, 0.2057], ["Na", "1a", 0.0282, 0.9516, 0.5334], ["Na", "1a", 0.1128, 0.5442, 0.9013], ["Na", "1a", 0.1223, 0.9852, 0.7621], ["Na", "1a", 0.1273, 0.4668, 0.4373], ["Na", "1a", 0.1839, 0.9072, 0.2991], ["Na", "1a", 0.475, 0.0304, 0.7975], ["Na", "1a", 0.5234, 0.485, 0.9381], ["Na", "1a", 0.5262, 0.9624, 0.2608], ["Na", "1a", 0.5279, 0.4134, 0.4033], ["Na", "1a", 0.623, 0.0028, 0.0396], ["Na", "1a", 0.6254, 0.513, 0.7014], ["Na", "1a", 0.6471, 0.96, 0.5085], ["Na", "1a", 0.6575, 0.4373, 0.1597], ["Be", "1a", 0.0341, 0.7934, 0.8874], ["Be", "1a", 0.0352, 0.264, 0.0613], ["Be", "1a", 0.0439, 0.2723, 0.5518], ["Be", "1a", 0.0623, 0.7396, 0.3931], ["Be", "1a", 0.0979, 0.1872, 0.8896], ["Be", "1a", 0.1036, 0.6871, 0.0554], ["Be", "1a", 0.1071, 0.1499, 0.3971], ["Be", "1a", 0.1124, 0.6582, 0.5622], ["Be", "1a", 0.2892, 0.2979, 0.8066], ["Be", "1a", 0.3009, 0.7772, 0.6369], ["Be", "1a", 0.3088, 0.2537, 0.3092], ["Be", "1a", 0.3149, 0.7701, 0.1462], ["Be", "1a", 0.3312, 0.1813, 0.6459], ["Be", "1a", 0.3337, 0.7, 0.809], ["Be", "1a", 0.3338, 0.1772, 0.1374], ["Be", "1a", 0.3586, 0.6506, 0.3028], ["Be", "1a", 0.5326, 0.2803, 0.0627], ["Be", "1a", 0.5395, 0.7896, 0.8976], ["Be", "1a", 0.5453, 0.253, 0.5557], ["Be", "1a", 0.5504, 0.7547, 0.39], ["Be", "1a", 0.5905, 0.1911, 0.8955], ["Be", "1a", 0.6067, 0.6686, 0.0521], ["Be", "1a", 0.6109, 0.6771, 0.5612], ["Be", "1a", 0.6182, 0.1462, 0.388], ["Be", "1a", 0.7911, 0.2928, 0.8114], ["Be", "1a", 0.8071, 0.7627, 0.1475], ["Be", "1a", 0.8076, 0.7856, 0.6382], ["Be", "1a", 0.8154, 0.2526, 0.3065], ["Be", "1a", 0.8282, 0.6971, 0.8055], ["Be", "1a", 0.8342, 0.1656, 0.1389], ["Be", "1a", 0.8356, 0.189, 0.6475], ["Be", "1a", 0.8544, 0.6542, 0.3127], ["B", "1a", 0.0611, 0.2392, 0.7244], ["B", "1a", 0.072, 0.725, 0.7249], ["B", "1a", 0.0782, 0.1944, 0.2259], ["B", "1a", 0.0829, 0.708, 0.2247], ["B", "1a", 0.3025, 0.2464, 0.9748], ["B", "1a", 0.3053, 0.4828, 0.0923], ["B", "1a", 0.3118, 0.7465, 0.9765], ["B", "1a", 0.3158, 0.9854, 0.9392], ["B", "1a", 0.3174, 0.4588, 0.2605], ["B", "1a", 0.3219, 0.9711, 0.1088], ["B", "1a", 0.3299, 0.9783, 0.6079], ["B", "1a", 0.3308, 0.2029, 0.4747], ["B", "1a", 0.3339, 0.7057, 0.4753], ["B", "1a", 0.3405, 0.9572, 0.4389], ["B", "1a", 0.3455, 0.4883, 0.7642], ["B", "1a", 0.3493, 0.4576, 0.5933], ["B", "1a", 0.5644, 0.7467, 0.7248], ["B", "1a", 0.5659, 0.2298, 0.7267], ["B", "1a", 0.5738, 0.2062, 0.2244], ["B", "1a", 0.5897, 0.6927, 0.2235], ["B", "1a", 0.8002, -0.0072, 0.8502], ["B", "1a", 0.8081, 0.2376, 0.9759], ["B", "1a", 0.8166, 0.7393, 0.9756], ["B", "1a", 0.8166, 0.4719, 0.5176], ["B", "1a", 0.8185, 0.2191, 0.4749], ["B", "1a", 0.8197, 0.9869, 0.682], ["B", "1a", 0.8203, 0.4553, 0.3519], ["B", "1a", 0.8259, 0.7197, 0.4742], ["B", "1a", 0.8353, 0.9627, 0.1821], ["B", "1a", 0.8403, 0.4889, 0.8478], ["B", "1a", 0.8436, 0.4695, 0.0161], ["B", "1a", 0.8674, 0.9475, 0.3512], ["O", "1a", 0.0045, 0.7116, 0.1469], ["O", "1a", 0.011, 0.177, 0.303], ["O", "1a", 0.0153, 0.6901, 0.302], ["O", "1a", 0.1875, 0.0192, 0.4155], ["O", "1a", 0.2017, 0.5281, 0.5681], ["O", "1a", 0.207, 0.255, 0.7239], ["O", "1a", 0.2096, 0.5592, 0.0358], ["O", "1a", 0.213, 0.7469, 0.7237], ["O", "1a", 0.2126, 0.0584, 0.8824], ["O", "1a", 0.2166, 0.2213, 0.225], ["O", "1a", 0.2191, 0.2618, 0.8975], ["O", "1a", 0.228, 0.2389, 0.0522], ["O", "1a", 0.2293, 0.7243, 0.2273], ["O", "1a", 0.23, 0.7574, 0.898], ["O", "1a", 0.2309, 0.7557, 0.0544], ["O", "1a", 0.2435, 0.7237, 0.5511], ["O", "1a", 0.244, 0.2238, 0.5513], ["O", "1a", 0.2465, 0.4749, 0.1771], ["O", "1a", 0.248, 0.2093, 0.3972], ["O", "1a", 0.2501, 0.9089, 0.6314], ["O", "1a", 0.2616, 0.4275, 0.7994], ["O", "1a", 0.2597, 0.9751, 0.0235], ["O", "1a", 0.2617, 0.6945, 0.3977], ["O", "1a", 0.2875, 0.3836, 0.3155], ["O", "1a", 0.307, 0.8949, 0.1667], ["O", "1a", 0.3531, 0.0534, 0.6643], ["O", "1a", 0.3835, 0.5667, 0.8118], ["O", "1a", 0.3952, 0.0453, 0.1312], ["O", "1a", 0.3954, 0.9694, 0.5231], ["O", "1a", 0.405, 0.4671, 0.6783], ["O", "1a", 0.408, 0.5202, 0.2862], ["O", "1a", 0.4456, 0.8858, 0.3818], ["O", "1a", 0.446, 0.3808, 0.5376], ["O", "1a", 0.4556, 0.412, 0.0695], ["O", "1a", 0.4638, 0.2333, 0.9766], ["O", "1a", 0.4673, 0.9207, 0.9149], ["O", "1a", 0.4752, 0.7231, 0.9738], ["O", "1a", 0.4836, 0.7498, 0.8022], ["O", "1a", 0.4881, 0.2237, 0.8043], ["O", "1a", 0.4902, 0.7023, 0.4764], ["O", "1a", 0.4906, 0.2167, 0.1474], ["O", "1a", 0.4958, 0.1791, 0.4753], ["O", "1a", 0.4993, 0.21, 0.6498], ["O", "1a", 0.5, 0.7202, 0.6492], ["O", "1a", 0.5066, 0.1834, 0.2998], ["O", "1a", 0.511, 0.6908, 0.1463], ["O", "1a", 0.5145, 0.6911, 0.302], ["O", "1a", 0.6921, 0.5385, 0.0362], ["O", "1a", 0.6962, 0.0611, 0.9089], ["O", "1a", 0.7063, 0.2532, 0.7264], ["O", "1a", 0.7098, 0.763, 0.7237], ["O", "1a", 0.7215, 0.2191, 0.2247], ["O", "1a", 0.719, 0.2582, 0.9005], ["O", "1a", 0.7242, 0.0171, 0.3835], ["O", "1a", 0.7269, 0.5504, 0.5747], ["O", "1a", 0.7318, 0.2397, 0.0546], ["O", "1a", 0.7349, 0.7502, 0.5494], ["O", "1a", 0.7359, 0.2242, 0.3968], ["O", "1a", 0.7365, 0.7452, 0.8977], ["O", "1a", 0.74, 0.222, 0.5525], ["O", "1a", 0.7407, 0.734, 0.0529], ["O", "1a", 0.743, 0.6965, 0.2239], ["O", "1a", 0.7449, -0.005, 0.7641], ["O", "1a", 0.7471, 0.7245, 0.3962], ["O", "1a", 0.7488, 0.8952, 0.164], ["O", "1a", 0.7517, 0.4604, 0.4355], ["O", "1a", 0.7586, 0.423, 0.8192], ["O", "1a", 0.7984, 0.3814, 0.2931], ["O", "1a", 0.8108, 0.9083, 0.6243], ["O", "1a", 0.8478, 0.039, 0.1225], ["O", "1a", 0.8659, 0.5661, 0.7936], ["O", "1a", 0.8998, 0.0571, 0.6614], ["O", "1a", 0.9064, 0.4774, 0.9326], ["O", "1a", 0.9051, 0.523, 0.3309], ["O", "1a", 0.9106, 0.9553, 0.2635], ["O", "1a", 0.9318, 0.3926, 0.075], ["O", "1a", 0.9519, 0.9243, 0.8726], ["O", "1a", 0.9696, 0.404, 0.5377], ["O", "1a", 0.9725, 0.7395, 0.9744], ["O", "1a", 0.9726, 0.2123, 0.9746], ["O", "1a", 0.9776, 0.2083, 0.4747], ["O", "1a", 0.9795, 0.8718, 0.4022], ["O", "1a", 0.9842, 0.2376, 0.6468], ["O", "1a", 0.9893, 0.2248, 0.8015], ["O", "1a", 0.9919, 0.685, 0.4757], ["O", "1a", 0.9972, 0.724, 0.8036], ["O", "1a", 1.0019, 0.7033, 0.6499], ["O", "1a", 1.003, 0.1926, 0.1473]], "relaxed_in": "r²SCAN", "starting_structure": "a measured one from the Crystallography Open Database"}, "values": {"band_gap_in_TASK_in_eV": 7.89, "excess_of_the_least_direct_gap_over_the_band_gap_in_TASK_in_eV": 0}, "notes_on_the_results": {"notes": ["Band gap in TASK, by VASP, on the structure that r²SCAN gave: 7.89 eV, direct, at Γ.", "Band gap in r²SCAN itself, by our DFT code in the ground state: 5.65 eV, direct, at Γ."]}, "run_times": {"this_calculation": ["VASP, TASK ground state and band-edge search (168 atoms, 8 k-points): 2.8 h on 60 vCPUs (AMD EPYC)."]}}